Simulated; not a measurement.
{"formula": "Mg2Sn", "space_group": "Fm-3m", "property": "the electronic and static permittivities, Born charges and optical vibrations at Γ", "method": {"name": "the dielectric response, starting from the crystal as relaxed in r²SCAN0", "program": "our DFT code", "as_run": ["Our DFT code calculated the response to a field and the vibrations at Γ by perturbation theory in r²SCAN0, for the relaxed crystal."], "in_general": "Perturbation theory gives the electronic permittivity and, except in most magnets, the Born charges. Where it can't take the ground state's functional, another stands in. Harmonic vibrations give the ions' part. Against measurements, r²SCAN's electronic permittivity was typically 5% off (HSE06's 2%), at worst 31% high or 66% low, and the top frequency 3%. Across 120 crystals, r²SCAN's static permittivity was typically 4% off below 20, and 21% above. Our DFT code gives the electrons' response and force constants. A repeat uses VASP. Our own scripts take slopes where runs give only forces or Berry phases, impose symmetry and sum rules, find the modes, and apply Gonze and Lee's formulas."}, "notes": ["Our DFT code calculated the response to a field and the vibrations at Γ by perturbation theory in r²SCAN0, for the relaxed crystal."], "caution": "Some of these results are doubtful; see the notes after them.", "structure": {"cell": {"a": 6.735}, "sites": [["Mg", "8c", 0.25, 0.25, 0.25], ["Sn", "4a", 0, 0, 0]], "relaxed_in": "r²SCAN0", "starting_structure": "a measured one from the Crystallography Open Database"}, "values": {"electronic_permittivity": null, "static_permittivity": null, "refractive_index": null, "birefringence": null, "lowest_optical_vibration_at_Γ_in_cm⁻¹": null, "highest_vibration_at_Γ_without_the_longitudinal_shift_in_cm⁻¹": null, "highest_vibration_at_Γ_with_the_longitudinal_shift_in_cm⁻¹": null}, "notes_on_the_results": {"notes": ["This tool's values are printed only as calculated, and are too unsure to count as results. The response to a field didn't converge with the k-points of our usual mesh, nor with those of a finer one.", "Electronic permittivity ε∞, with the ions held: 12.41. Well below the gap and above the vibrations, the mean gives a refractive index of 3.523.", "Born charges in e, as means over directions: Mg +1.89, Sn −3.77.", "Static permittivity, with the ions free and the cell held: 19.3. The ions' part comes from the vibration at 197 cm⁻¹, whose kinetic energy is 71% Mg and 29% Sn.", "Optical vibrations at Γ, without the longitudinal shift, in cm⁻¹: 197* (×3), 231 (×3). Those marked * are infrared-active. The lowest one's kinetic energy is 71% Mg and 29% Sn, and the highest one's 100% Mg. With the field that a long polar wave brings, the highest frequency in any direction is 245 cm⁻¹, and that vibration's kinetic energy is 71% Mg and 29% Sn."], "on_the_method": {"caveats": ["This tool's values are printed only as calculated, and are too unsure to count as results."]}}, "run_times": {"this_calculation": ["Our DFT code, r²SCAN0 DFPT Γ-point phonons with their ground state (3 atoms, 6×6×6 k-mesh): 47 s on 16 vCPUs (AMD EPYC).", "Our DFT code, r²SCAN0 single point (3 atoms, 4×4×4 k-mesh): 4 s on 16 vCPUs (AMD EPYC).", "Our DFT code, r²SCAN0 DFPT permittivity and Born charges with their ground state, 2 runs (3 atoms): 9 s (4×4×4 k-mesh) and 21 s (6×6×6 k-mesh) on 16 vCPUs (AMD EPYC).", "Our DFT code, r²SCAN DFPT permittivity and Born charges with their ground state, 2 runs (3 atoms, 6×6×6 k-mesh): 11 s and 48 s (10×10×10 non-uniform k-mesh for the field's response in a reduced basis) on 4 vCPUs.", "Together these used 26 vCPU-minutes."]}}